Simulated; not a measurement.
{"formula": "Ga2SiS", "space_group": "I-42d", "property": "point defect", "of": {"defect": "interstitial Si"}, "method": {"name": "HSE06 supercell at one k-point, with the atoms held where r²SCAN left them after a search in PBEsol, and corrected for its size", "program": "VASP 6.6.1, with our DFT code for the band gap and the permittivities, and pydefect 0.10.1 for the correction"}, "notes": ["Charges from +4 to −2 were calculated, in a supercell of 48 atoms whose images lie 10.4 Å apart. There, at one mean-value k-point, away from Γ, VASP relaxed 39 defect structures with PBEsol, and then, with r²SCAN, the best at each charge that the defect held. A relaxation stops, often at its first step in the second functional, once it is predicted to gain under 4 meV more in the first or 8 meV in the second, and that gain is counted. One that runs out of steps may have up to 50 meV left. The size correction (after Kumagai and Oba) uses a static permittivity of 13.5 to 14.8 by axis.", "VASP then ran HSE06 on six of the defect's structures and on the perfect cell, with the atoms held. Those are the states that were stable in r²SCAN or might become so, and the hybrid hasn't tested any other charge. The valence-band top is the perfect cell's highest level, moved by r²SCAN's step from its k-point to the true top, and the gap of 2.1 eV is HSE06's by our DFT code.", "Each charge's spin was chosen at a k-point that splits degenerate levels, and in PBEsol unless another came close there, so a higher one may be the true one. Only its likeliest places were calculated, so a lower one may have been missed. Only the nearest neighbours are listed, so longer bonds may be left out.", "The remaining notes are on the crystal's structure and ground state.", "The gap in r²SCAN is typically 20 to 30% too narrow, by our tests."], "structure": {"cell": {"a": 5.536, "c": 11.236}, "sites": [["Ga", "8d", 0.2392, 0.25, 0.125], ["Si", "4a", 0, 0, 0], ["S", "4b", 0, 0, 0.5]], "relaxed_in": "r²SCAN", "starting_structure": "a calculated one from the Alexandria database"}, "values": {"host_band_gap_eV": 2.12, "stable_charges": [2, 1, 0, -2], "further_charges_may_be_stable": true, "transition_levels": [{"charges": "+2/+1", "above_valence_band_eV": 0.65, "below_conduction_band_eV": 1.47}, {"charges": "+1/0", "above_valence_band_eV": 1.03, "below_conduction_band_eV": 1.09}, {"charges": "0/-2", "above_valence_band_eV": 1.49, "below_conduction_band_eV": 0.63}]}, "ground_state": {"method": "r²SCAN", "program": "our DFT code", "energy_above_hull_meV_per_atom": 51, "magnetic_order": "none"}, "notes_on_the_results": {"notes": ["As the Fermi level rises through the gap, the defect's charge goes from +2 to +1, then 0, then −2. (+2/+1) lies 0.65 eV above the valence-band top and 1.47 eV below the conduction-band bottom. (+1/0) lies 1.03 eV above the valence-band top and 1.09 eV below the conduction-band bottom. (0/−2) lies 1.49 eV above the valence-band top and 0.63 eV below the conduction-band bottom. It takes more than one electron at once, but there the charge −1 lies 0.03 eV higher, so near that a negative U isn't shown.", "Counting from the valence-band top, the study from r²SCAN's energies, in the same gap, has (+2/+1) at 0.59 eV; (+1/0) at 1.00 eV; (0/−1) at 1.39 eV; (−1/−2) at 1.43 eV.", "At a charge of +2, it has 1 S at 2.21 Å, 1 Ga at 2.41 Å and 2 Si at 2.53 to 2.56 Å, and one S atom has moved 0.9 Å away from it. At a charge of +1, with one unpaired electron and 42% of the atoms' spin on one Si and two Ga, it has 1 S at 2.21 Å, 1 Ga at 2.39 Å and 2 Si at 2.51 to 2.57 Å, and one S atom has moved 0.9 Å off its site. At a charge of 0, it has 1 S at 2.20 Å, 1 Ga at 2.38 Å and 2 Si at 2.45 to 2.57 Å, and one S atom has moved 0.9 Å off its site. At a charge of −2, it has 1 S at 2.11 Å and 3 Ga at 2.33 to 2.36 Å, and one S atom has moved 1.8 Å away from it."], "on_the_method": {"known_error": "This sort of defect wasn't checked systematically, but donors' levels deeper than 0.1 eV were 0.3 eV from measured ones on average, and anion vacancies' 0.5 eV."}}, "run_times": {"this_property": ["Our DFT code, r²SCAN single point (8 atoms, 75 k-points): 6 s on 4 vCPUs (AMD EPYC).", "Our DFT code, HSE06 single point with band energies (8 atoms, 75 k-points, bands at 2 k-points): 42 s on 16 vCPUs (AMD EPYC).", "Our DFT code, r²SCAN single point with band energies (8 atoms, 147 k-points, bands at 4 k-points): 6 s on 4 vCPUs (Intel Xeon 6975P-C).", "Our DFT code, r²SCAN DFPT Γ-point phonons, permittivity and Born charges with their ground state (8 atoms, 5×5×5 k-mesh, 9×9×9 k-mesh for the density and further k-points of its own for the field's response): 46 s on 16 vCPUs (AMD EPYC).", "pydefect, finite-size charge corrections, 41 runs: 2 to 3 s each on 4 vCPUs, summing to 86 s.", "Its runs, timed or not, include those on the perfect crystal, and the semilocal search for the defect's structures."]}}